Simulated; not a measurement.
{"formula": "AlF3", "space_group": "R-3c", "property": "barrier to an ion's migration", "of": {"ion": "F", "charge": -1, "mechanism": "interstitial", "path": "the easiest that leads in all three directions"}, "method": {"name": "r²SCAN in a supercell, on paths from nudged elastic bands in the learned potential PET-MAD", "program": "The DFT code, with UPET 0.3.1 and ASE 3.30 for the paths", "known_error": "For insulators' own interstitials we have compared only four barriers with measurements, and plain r²SCAN was 0.2 to 0.4 eV too low for F in three fluorites, and 0.06 for Ag in AgBr."}, "notes": ["The barrier is the least energy, above the lowest form of one isolated interstitial, at which the hops that were found join into one network in three directions. The energy to make the interstitial, its binding to other defects, and zero-point motion are left out.", "The supercell has 64 atoms and repeats every 9.8 Å, with the crystal's lattice held. The interstitial is made by adding F⁻, against a uniform background charge, so no polaron goes with it.", "The potential's own values and the hops' lengths come from structures that the learned potential PET-MAD relaxed and DFT didn't. The potential was trained on r²SCAN, and has no notion of charge.", "Fixed settings of the search for hops, unless a run says otherwise: BFGS relaxes the defect's forms to 0.015 eV/Å or for 150 steps, whichever comes first. A band starts with 5 to 9 images between its ends, and has springs of 1 eV/Å² and the improved tangent. FIRE moves it to 0.3 eV/Å or for 25 steps, and then, with its top image climbing and looser limits for the others, to 0.04 eV/Å or for 80 steps. A band that passes a resting place is split there. A top image that hasn't settled is then moved on its own, by BFGS. A hop is given up if its ends relax to other places, if over 0.12 eV/Å is left on its top image, or if an atom jumps over 2.2 Å between images. In a larger cell BFGS relaxes each form and saddle to 0.01 eV/Å or for 110 steps, with a saddle kept from moving along its band. Any band still running 120 minutes into the search is stopped, and so is any relaxation at 180 minutes.", "Fixed settings of DFT's correction of a hop: it takes up to 10 quasi-Newton steps, which start from the potential's force constants and move no atom over 0.2 Å. They end once the next is predicted to change the energy by under 0.02 eV, or 0.06 after the last that is allowed, and that change is added. A saddle whose first forces reach 0.15 eV/Å (rms) is also tested by a step off it.", "The remaining notes are on the crystal's structure and ground state.", "The gap of a halide in r²SCAN is typically 25 to 35% too narrow, by our tests."], "caution": "Some of these results are doubtful; see the notes after them.", "structure": {"cell": {"a": 4.883, "c": 12.482}, "sites": [["Al", "6b", 0, 0, 0], ["F", "18e", 0.4134, 0, 0.25]], "relaxed_in": "r²SCAN", "starting_structure": "a measured one from the Crystallography Open Database"}, "values": {"barrier_in_all_three_directions_eV": 0.69, "hops_calculated_in_DFT": [{"between": "form C and form D", "length_Å": 1.09, "direction": "along c", "saddle_above_the_lowest_form_eV": 0.69}], "energy_above_the_lowest_form_eV": {"form A": 0.0, "form B": 0.08, "form C": 0.13, "form D": 0.68}, "neighbours_of_the_moving_ion": {"at_the_limiting_saddle": "4 Al at 2.64 to 2.88 Å and 6 F at 2.34 to 2.45 Å", "nearest_other_atom_there": "F at 2.86 Å", "nearest_Al_there_had_they_not_moved": "2.74 to 2.91 Å"}, "by_the_learned_potential_alone": {"barrier_in_all_three_directions_without_size_correction_eV": 0.58, "energies_along_the_limiting_hop_without_size_correction_eV": [0.15, 0.25, 0.5, 0.58, 0.51, 0.46, 0.45], "limiting_hop_bows_by_Å": 0.0}}, "ground_state": {"method": "r²SCAN", "program": "dft", "energy_above_hull_meV_per_atom": 0, "magnetic_order": "none"}, "notes_on_the_results": {"notes": ["As the potential relaxes it in this supercell, without DFT, the interstitial can rest in several forms. Form A is at (0.40, 0.02, 0.07), with 2 Al at 1.84 to 1.90 Å and 5 F at 2.15 to 2.39 Å. Form B, which is 0.06 eV higher, is a pair of F atoms 2.12 Å apart, in place of one on a site of F. Form C, which is 0.15 eV higher, is at (0.00, 0.00, 0.84), with 1 Al at 1.78 Å and 6 F at 2.24 to 2.44 Å. Form D, which is 0.45 eV higher, is at (0.00, 0.00, 0.25), with 8 Al at 2.99 to 3.09 Å, 9 F at 2.28 to 2.61 Å and 3 more F at 2.85 Å.", "For the lowest interstitial and 2 of the other forms, DFT's energy is that of a structure which the potential relaxed and DFT didn't, since DFT's forces on it were already small. The path also needs 1 other kind of hop, with a lower saddle, which this calculation left to the potential.", "The barrier isn't corrected for the strain between the defect and its periodic copies, which is often worth 0.1 eV. The potential's correction, from a cell of 256 atoms (14.0 Å), wasn't applied, since the potential is too far from r²SCAN here.", "On the potential's interstitial and saddle, r²SCAN found forces of 0.17 eV/Å (rms). Relaxing the saddle in r²SCAN moved atoms by up to 0.15 Å. That took 3 steps for the saddle.", "The easiest path, which crosses the crystal in the ab plane, takes 0.14 eV, by a calculation that rests partly on structures which only the potential relaxed.", "The saddle that limits the potential's easiest path in the larger cell lies there at 0.07 eV, against 0.16 eV in the supercell, so the cell's size may matter more than usual.", "In the supercell the potential has 0.16 eV for the saddle that limits its own easiest path, and on the same structures, with no atom moved, a second potential, PET-OMat, has 0.11 eV.", "The search follows a limited number of forms and hops, and can miss a lower path. Of 4 candidate hops, 3 were followed to a saddle, and 1 of those proved to be several hops in a row."]}, "run_times": {"this_property": ["The learned potential PET-MAD, relaxations and nudged elastic bands for an interstitial's hops (65 atoms, at least 3 paths, minima and saddles relaxed again with 257 atoms): 6.7 min on 16 vCPUs (Intel Xeon).", "The learned potential PET-MAD, finite-difference Hessian to precondition DFT's steps, 5 runs (65 atoms): 63 to 72 s each on 4 vCPUs (AMD EPYC), summing to 5.8 min.", "r²SCAN single point, 9 runs (65 atoms, 1 k-point, charged cell): 18 to 25 s each on 4 vCPUs (Intel Xeon), summing to 3.0 min.", "Together these used 2.4 vCPU-hours."]}}